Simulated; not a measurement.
{"formula": "Mn2P3", "space_group": "C2/m", "property": "magnetic ground state among collinear orders", "method": {"name": "r²SCAN", "program": "dft", "known_error": "On metals of V to Ni other than oxides and halides in our tests, it told rightly whether a magnet has a net moment or is an antiferromagnet in 82 of 96, made strong magnets' net moments 14% too large on average, and gave moments to 13 of 22 that have no magnetic order. Its competing phases and elements may have used any of our builds. Put on one zero, their energies agreed within 0.13 meV per atom in nine of ten, but about one magnetic run in fifty ended in another state."}, "notes": ["The moments are spins alone, and a site's is that within a sphere whose radius is about 0.4 of its atom's shortest bond.", "A label such as Mn1 counts that element's sites, in the structure's order.", "Plain r²SCAN's moments in the antiferromagnetic metals that we tested were about right where the measured ones are large, but 1 to 2 μB too high where those are about 2 μB or less. Plain r²SCAN also gives moments, small or large, to many metals that have no magnetic order."], "caution": "Some of these results are doubtful; see the notes after them.", "structure": {"cell": {"a": 11.453, "b": 3.336, "c": 8.407, "beta": 122.47}, "sites": [["Mn", "4i", 0.1399, 0, 0.3583], ["Mn", "4i", 0.2462, 0, 0.1331], ["P", "4i", 0.0992, 0, 0.8197], ["P", "4i", 0.3813, 0, 0.4642], ["P", "4i", 0.396, 0, 0.8681]], "relaxed_in": "r²SCAN", "starting_structure": "a calculated one from the Alexandria database"}, "values": {"magnetic_order": "antiferromagnetic", "kind_of_order_is_decided_in_this_method": true, "net_moment_μB_per_formula_unit": 0.0, "site_moments_μB": {"Mn1": [2.33, -2.33], "Mn2": [2.01, -2.01], "P1": [0.05, -0.05], "P3": [0.07, -0.07]}, "list_of_orders": [{"order": "the ground state's order (spins opposed in none of the Mn1–Mn2 pairs at 2.75 Å, all of the Mn2–Mn2 pairs at 2.83 Å, all of the Mn1–Mn1 pairs at 2.89 Å and all of the Mn1–Mn2 pairs at 4.12 Å)", "energy_meV_per_magnetic_atom": -121}, {"order": "spins opposed in none of the Mn1–Mn2 pairs at 2.75 Å, all of the Mn2–Mn2 pairs at 2.83 Å, all of the Mn1–Mn1 pairs at 2.89 Å and none of the Mn1–Mn2 pairs at 4.12 Å", "energy_meV_per_magnetic_atom": -110}, {"order": "spins opposed in all of the Mn1–Mn2 pairs at 2.75 Å, all of the Mn2–Mn2 pairs at 2.83 Å, all of the Mn1–Mn1 pairs at 2.89 Å and none of the Mn1–Mn2 pairs at 4.12 Å", "energy_meV_per_magnetic_atom": -109}, {"order": "parallel spins (1.3 to 1.8 μB on Mn)", "energy_meV_per_magnetic_atom": 0}]}, "ground_state": {"method": "r²SCAN", "program": "dft", "energy_above_hull_meV_per_atom": 66}, "notes_on_the_results": {"notes": ["By their coarse meshes of k-points, the list's energies can be several meV off.", "Spins are parallel out to 2.75 Å, and opposed in all of the Mn2–Mn2 pairs at 2.83 Å and in all of the Mn1–Mn1 pairs at 2.89 Å. The spins form (001) layers 1.6 to 2.0 Å apart, two up and two down.", "This is the lowest state found from 46 collinear starts. The list's distances and energies, per Mn, are from rougher runs with fewer k-points, on one structure close to the final one. With the two compared states relaxed and with the full k-points, this state lies 66 meV per Mn below parallel spins. The list leaves out further states, from −93 up."]}}